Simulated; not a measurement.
{"formula": "Mg3N2", "space_group": "P6_3/mmc", "property": "effective masses", "method": {"name": "r²SCAN without spin–orbit coupling or phonons, as the bare bands' conductivity masses, averaged over each edge's carriers at 300 K", "program": "The DFT code and BoltzTraP2 26.3.1", "known_error": "We have no test on bands as narrow as its holes', whose masses depend strongly on the functional, and whose real carriers often hop as small polarons, while in our tests the electrons' masses of 12 semiconductors were 8% off HSE06's."}, "notes": ["A carrier's mass is the harmonic mean over directions.", "The distance to the next band is the least at one k-point, among the states within 0.1 eV of the edge.", "The remaining notes are on the crystal's structure and ground state.", "The gap in r²SCAN is typically 20 to 30% too narrow, by our tests."], "caution": "The crystal's structure or ground state is in some doubt; see the notes after the results.", "values": {"electron_mass_mₑ": 0.21, "electron_masses_by_direction_mₑ": {"in the ab plane": 0.22, "along c": 0.18}, "electron_density_of_states_mass_mₑ": 0.2, "effective_density_of_conduction_states_at_300_K_per_cm3": 2.3e+18, "conduction_bottom_at": "Γ", "distance_to_the_next_conduction_band_eV": 1.83, "hole_mass_mₑ": 3.5, "hole_masses_by_direction_mₑ": {"in the ab plane": 2.4, "along c": 48}, "hole_density_of_states_mass_mₑ": 8.2, "effective_density_of_valence_states_at_300_K_per_cm3": 5.9e+20, "valence_top_at": "Γ", "distance_to_the_next_valence_band_eV": 0.0}, "structure": {"cell": {"a": 3.458, "c": 12.08}, "sites": [["Mg", "2b", 0, 0, 0.25], ["Mg", "4f", "1/3", "2/3", 0.0793], ["N", "2a", 0, 0, 0], ["N", "2c", "1/3", "2/3", 0.25]], "relaxed_in": "r²SCAN", "starting_structure": "a guess, made by putting other elements into another crystal's structure, and relaxing or resizing it with learned potentials"}, "ground_state": {"method": "r²SCAN", "program": "dft", "energy_above_hull_meV_per_atom": 67, "magnetic_order": "none"}, "notes_on_the_results": {"notes": ["Two bands meet at the valence top.", "The remaining notes are on the crystal's structure and ground state.", "The crystal lies 67 meV per atom above another structure of this formula, one from the Materials Project in space group Ia-3."]}, "run_times": {"this_property": ["r²SCAN single point with band energies, 4 runs (10 atoms, 98 k-points): from 6 s (bands at 20 k-points) to 10 s (bands at 102 k-points) on 4 vCPUs (AMD EPYC), summing to 32 s.", "r²SCAN single point with band energies, 2 runs (10 atoms, 98 k-points, bands at 320 k-points): 6 to 8 s each on 16 vCPUs (AMD EPYC).", "BoltzTraP2, band interpolation and Boltzmann transport (10 atoms, 6 bands, 213 irreducible k-points): 40 s on 4 vCPUs (AMD EPYC).", "Together these used 8.5 vCPU-minutes."]}}